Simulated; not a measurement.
{"formula": "Cs2Bi2NpS6", "space_group": "C2/m", "property": "effective masses", "method": {"name": "r²SCAN+rVV10 without spin–orbit coupling or phonons, as the bare bands' conductivity masses, averaged over each edge's carriers at 300 K", "program": "The DFT code and BoltzTraP2 26.3.1"}, "notes": ["A carrier's mass is the harmonic mean over directions.", "The distance to the next band is the least at one k-point, among the states within 0.1 eV of the edge.", "The moments are held in their order, which a real crystal may have lost at 300 K. Another order, even of nearly the same energy, can halve or double a heavy mass.", "Values are capped at 50 mₑ. A heavier mass is only rough, and the interpolation's noise can make it far too light.", "In reality an actinide's 5f bands are much changed by spin–orbit coupling and by correlation, which are left out, so the figures for any edge that is made of them are only a rough guide.", "The remaining notes are on the crystal's structure and ground state.", "A partly filled 5f shell has several states in r²SCAN, and a calculation can end in one that is up to 0.1 eV per atom above the lowest, with another gap and another ranking of the magnetic orders.", "The ground state's moments on neptunium are the spins alone, without the orbital moments that spin–orbit coupling brings. The real moments on neptunium, and their order, may be quite different, or they may vanish.", "r²SCAN puts the filled 5f levels of neptunium too high and the empty ones too low, so the real gap may be much wider than r²SCAN's.", "r²SCAN+rVV10 can choose the wrong magnetic order, or give one to a crystal that really has none."], "caution": "Some of these results are doubtful; see the notes after them.", "structure": {"cell": {"a": 7.035, "b": 12.18, "c": 8.561, "beta": 106.61}, "sites": [["Cs", "4g", 0, 0.1705, 0], ["Bi", "4h", 0, 0.3326, 0.5], ["Np", "2c", 0, 0, 0.5], ["S", "4i", 0.2555, 0, 0.3157], ["S", "8j", 0.2246, 0.1605, 0.6848]], "relaxed_in": "r²SCAN+rVV10", "starting_structure": "a calculated one from the Alexandria database"}, "values": {"electron_mass_mₑ": 24, "electron_masses_by_direction_mₑ": {"along a": 9.9, "along b": "over 50", "normal to the ab plane": "over 50"}, "electron_density_of_states_mass_mₑ": 13, "effective_density_of_conduction_states_at_300_K_per_cm3": 1.2e+21, "distance_to_the_next_conduction_band_of_its_spin_eV": 0.0, "hole_mass_mₑ": 17, "hole_masses_by_direction_mₑ": {"at 9° from the normal to the ab plane": 9.5, "along b": 18, "at 9° from a": "over 50"}, "hole_density_of_states_mass_mₑ": 9.9, "effective_density_of_valence_states_at_300_K_per_cm3": 7.8e+20, "distance_to_the_next_valence_band_of_its_spin_eV": 0.07}, "ground_state": {"method": "r²SCAN+rVV10", "program": "dft", "energy_above_hull_meV_per_atom": 0, "magnetic_order": "antiferromagnetic"}, "notes_on_the_results": {"notes": ["Electrons: 9.91 mₑ along a, 56 along b and 220 normal to the ab plane, with a harmonic mean of 24.4. Their density-of-states mass, with all bands and valleys, is 13.2 mₑ. At the edge's own wavevector, the next band of its spin lies 0.05 eV higher. Among the states within 0.1 eV of the edge, that vertical distance falls to zero.", "Holes: 9.53 mₑ at 9° from the normal to the ab plane, 17.9 along b and 62 at 9° from a, with a harmonic mean of 17.0. Their density-of-states mass, with all bands and valleys, is 9.87 mₑ. At the edge's own wavevector, the next band of its spin lies 0.33 eV lower. Among the states within 0.1 eV of the edge, that vertical distance falls to about 0.07 eV.", "The gap of these bands, 1.37 eV, is well under HSE06's, 2.31, so their edges may be other states than the real ones, or have other shapes.", "The magnetic cell is twice as large as the crystal's primitive cell. That folds the bands, so the next band can be the same one, brought from another wavevector.", "The remaining notes are on the crystal's structure and ground state.", "The spins lie 7.0 Å or more apart and hardly couple, so they would be paramagnetic at all but the lowest temperatures."], "on_the_method": {"known_error": "We have no test on magnets or on bands as narrow as its electrons' and holes', whose masses depend strongly on the functional, and whose real carriers often hop as small polarons."}}, "run_times": {"this_property": ["r²SCAN+rVV10 single point with band energies, 5 runs (22 atoms, 72 k-points, spin-polarised): from 69 s (bands at 27 k-points) to 3.0 min (bands at 320 k-points) on 16 vCPUs (AMD EPYC), summing to 11 min.", "BoltzTraP2, band interpolation and Boltzmann transport (22 atoms, 16 bands, 229 irreducible k-points): 4 s on 4 vCPUs (AMD EPYC).", "Together these used 3.0 vCPU-hours."]}}